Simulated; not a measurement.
{"series": "Core levels of the products of the adsorption of compounds of S on bare Ir(111)", "what_changes": "the ligands", "about": "These values are gathered from the members' own records, and the series may have further members that aren't given here. A pair of members is compared in the methods that have both. The methods disagree on it if two put it in opposite orders, each by more than any stated margin, and it's otherwise too close to tell if one is within that margin. Signs are counted likewise. A percentage is null where the mean size is within the margin. Agreement between methods doesn't show that they're right.", "quantities": [{"quantity": "shift of the named atom's line from the free molecule's, in eV", "methods_and_checks": ["Plane-wave PAW DFT in VASP 6.6.1, as the difference of total energies with and without a core hole, corrected on a surface for the hole's periodic images. Each functional takes the same structure, which r²SCAN+rVV10 in our DFT code relaxed, mostly from a learned potential's proposal. Each element's binding energies are tied to one measured line, so the functionals' agreement on their size shows little, and it's their changes between members that test them. The runs have a frozen core, and on our test molecules r²SCAN's 2p shifts of Al, Si, P and S were on average 6 to 7% larger than all-electron PySCF's, by up to 0.6 eV, and some metals' were off by as large a share or more. A small shift whose initial- and final-state parts nearly cancel can be off by a larger one. A member with unlike atoms of an element gives the sort that its note names. Unless the quantity names an element, that atom can be of another element from one member to the next, as the one that binds comes first. Outside metals each face has its own zero, its vacuum level, so a change of binding energy between faces includes that of their potentials, and spectra wouldn't show it as it stands. Members can differ in their site and coverage, and their own records have the known errors."], "members": [{"member": "SOCl2", "note": "2p3/2 of Cl, bonded to 3 Ir of the surface; counted from free SOCl2's Cl bonded to S", "r²SCAN": -2.17, "RPBE": -2.19, "PBEsol": -1.95}, {"member": "SF4", "note": "2p3/2 of S in F3S, bonded to 3 F, and to 3 Ir of the surface; counted from free SF4's S bonded to 4 F; its sort is unchecked against measurements", "r²SCAN": -5.72, "RPBE": -5.59, "PBEsol": -5.37}, {"member": "SF6", "note": "2p3/2 of S in F3S, bonded to 3 F, and to Ir of the surface; counted from free SF6's S bonded to 6 F; its sort is unchecked against measurements", "r²SCAN": -6.41, "RPBE": -6.35, "PBEsol": -6.1}], "agreement": {"margin": 0.1, "all methods": {"on_each_member's_sign": {"agree": 3, "disagree": 0}, "on_each_pair's_order": {"agree": 3, "disagree": 0}}, "RPBE against r²SCAN": {"on_each_member's_sign": {"agree": 3, "disagree": 0}, "on_each_pair's_order": {"agree": 3, "disagree": 0}, "mean_difference": 0.0567, "mean_absolute_difference_as_percent_of_the_mean_size": 1.5, "mean_absolute_difference_in_changes_between_members_as_percent_of_their_mean_size": 3.5}, "PBEsol against r²SCAN": {"on_each_member's_sign": {"agree": 3, "disagree": 0}, "on_each_pair's_order": {"agree": 3, "disagree": 0}, "mean_difference": 0.293, "mean_absolute_difference_as_percent_of_the_mean_size": 6.2, "mean_absolute_difference_in_changes_between_members_as_percent_of_their_mean_size": 3.1}}}, {"quantity": "S 2p3/2 binding energy from the Fermi level, in eV", "methods_and_checks": ["Plane-wave PAW DFT in VASP 6.6.1, as the difference of total energies with and without a core hole, corrected on a surface for the hole's periodic images. Each functional takes the same structure, which r²SCAN+rVV10 in our DFT code relaxed, mostly from a learned potential's proposal. Each element's binding energies are tied to one measured line, so the functionals' agreement on their size shows little, and it's their changes between members that test them. The runs have a frozen core, and on our test molecules r²SCAN's 2p shifts of Al, Si, P and S were on average 6 to 7% larger than all-electron PySCF's, by up to 0.6 eV, and some metals' were off by as large a share or more. A small shift whose initial- and final-state parts nearly cancel can be off by a larger one. A member with unlike atoms of an element gives the sort that its note names. Unless the quantity names an element, that atom can be of another element from one member to the next, as the one that binds comes first. Outside metals each face has its own zero, its vacuum level, so a change of binding energy between faces includes that of their potentials, and spectra wouldn't show it as it stands. Members can differ in their site and coverage, and their own records have the known errors."], "members": [{"member": "SOCl2", "note": "2p3/2 of S in OS, bonded to O, and to 2 Ir of the surface", "r²SCAN": 163.36, "RPBE": 163.4, "PBEsol": 163.46}, {"member": "SF4", "note": "2p3/2 of S in F3S, bonded to 3 F, and to 3 Ir of the surface; its sort is unchecked against measurements", "r²SCAN": 166.12, "RPBE": 166.05, "PBEsol": 166.04}, {"member": "SF6", "note": "2p3/2 of S in F3S, bonded to 3 F, and to Ir of the surface; its sort is unchecked against measurements", "r²SCAN": 168.11, "RPBE": 167.86, "PBEsol": 167.83}], "agreement": {"margin": 0.1, "all methods": {"on_each_member's_sign": {"agree": 3, "disagree": 0}, "on_each_pair's_order": {"agree": 3, "disagree": 0}}, "RPBE against r²SCAN": {"on_each_member's_sign": {"agree": 3, "disagree": 0}, "on_each_pair's_order": {"agree": 3, "disagree": 0}, "mean_difference": -0.0933, "mean_absolute_difference_as_percent_of_the_mean_size": 0.1, "mean_absolute_difference_in_changes_between_members_as_percent_of_their_mean_size": 6.1}, "PBEsol against r²SCAN": {"on_each_member's_sign": {"agree": 3, "disagree": 0}, "on_each_pair's_order": {"agree": 3, "disagree": 0}, "mean_difference": -0.0867, "mean_absolute_difference_as_percent_of_the_mean_size": 0.1, "mean_absolute_difference_in_changes_between_members_as_percent_of_their_mean_size": 8.0}}}, {"quantity": "shift from the substrate's own line, of a surface atom that the species has changed, in eV", "methods_and_checks": ["Plane-wave PAW DFT in VASP 6.6.1, as the difference of total energies with and without a core hole, corrected on a surface for the hole's periodic images. Each functional takes the same structure, which r²SCAN+rVV10 in our DFT code relaxed, mostly from a learned potential's proposal. Each element's binding energies are tied to one measured line, so the functionals' agreement on their size shows little, and it's their changes between members that test them. The runs have a frozen core, and on our test molecules r²SCAN's 2p shifts of Al, Si, P and S were on average 6 to 7% larger than all-electron PySCF's, by up to 0.6 eV, and some metals' were off by as large a share or more. A small shift whose initial- and final-state parts nearly cancel can be off by a larger one. A member with unlike atoms of an element gives the sort that its note names. Unless the quantity names an element, that atom can be of another element from one member to the next, as the one that binds comes first. Outside metals each face has its own zero, its vacuum level, so a change of binding energy between faces includes that of their potentials, and spectra wouldn't show it as it stands. Members can differ in their site and coverage, and their own records have the known errors."], "members": [{"member": "SOCl2", "note": "4f7/2 of surface Ir bonded to 9 Ir, and to O of the species", "r²SCAN": -0.14, "RPBE": -0.13, "PBEsol": -0.13}, {"member": "SF4", "note": "4f7/2 of surface Ir bonded to 9 Ir, and to F of the species; its sort is unchecked against measurements", "r²SCAN": 0.15, "RPBE": 0.15, "PBEsol": 0.15}, {"member": "SF6", "note": "4f7/2 of surface Ir bonded to 9 Ir, and to F of the species; its sort is unchecked against measurements", "r²SCAN": 0.07, "RPBE": 0.07, "PBEsol": 0.08}], "agreement": {"margin": 0.1, "all methods": {"on_each_member's_sign": {"agree": 2, "disagree": 0, "too_close_to_tell": 1}, "on_each_pair's_order": {"agree": 2, "disagree": 0, "too_close_to_tell": 1}}, "RPBE against r²SCAN": {"on_each_member's_sign": {"agree": 2, "disagree": 0, "too_close_to_tell": 1}, "on_each_pair's_order": {"agree": 2, "disagree": 0, "too_close_to_tell": 1}, "mean_difference": 0.00333, "mean_absolute_difference_as_percent_of_the_mean_size": 2.8, "mean_absolute_difference_in_changes_between_members_as_percent_of_their_mean_size": 3.4}, "PBEsol against r²SCAN": {"on_each_member's_sign": {"agree": 2, "disagree": 0, "too_close_to_tell": 1}, "on_each_pair's_order": {"agree": 2, "disagree": 0, "too_close_to_tell": 1}, "mean_difference": 0.00667, "mean_absolute_difference_as_percent_of_the_mean_size": 5.6, "mean_absolute_difference_in_changes_between_members_as_percent_of_their_mean_size": 3.4}}}, {"quantity": "F 1s binding energy from the Fermi level, in eV", "methods_and_checks": ["Plane-wave PAW DFT in VASP 6.6.1, as the difference of total energies with and without a core hole, corrected on a surface for the hole's periodic images. Each functional takes the same structure, which r²SCAN+rVV10 in our DFT code relaxed, mostly from a learned potential's proposal. Each element's binding energies are tied to one measured line, so the functionals' agreement on their size shows little, and it's their changes between members that test them. The runs have a frozen core, and on our test molecules r²SCAN's 2p shifts of Al, Si, P and S were on average 6 to 7% larger than all-electron PySCF's, by up to 0.6 eV, and some metals' were off by as large a share or more. A small shift whose initial- and final-state parts nearly cancel can be off by a larger one. A member with unlike atoms of an element gives the sort that its note names. Unless the quantity names an element, that atom can be of another element from one member to the next, as the one that binds comes first. Outside metals each face has its own zero, its vacuum level, so a change of binding energy between faces includes that of their potentials, and spectra wouldn't show it as it stands. Members can differ in their site and coverage, and their own records have the known errors."], "members": [{"member": "SF4", "note": "1s of F, bonded to Ir of the surface; its sort is unchecked against measurements", "r²SCAN": 681.68, "RPBE": 681.82, "PBEsol": 681.89}, {"member": "SF6", "note": "1s of F, bonded to Ir of the surface; its sort is unchecked against measurements", "r²SCAN": 681.96, "RPBE": 682.04, "PBEsol": 682.14}], "agreement": {"margin": 0.1, "all methods": {"on_each_member's_sign": {"agree": 2, "disagree": 0}, "on_each_pair's_order": {"agree": 1, "disagree": 0}}, "RPBE against r²SCAN": {"on_each_member's_sign": {"agree": 2, "disagree": 0}, "on_each_pair's_order": {"agree": 1, "disagree": 0}, "mean_difference": 0.11, "mean_absolute_difference_as_percent_of_the_mean_size": 0.0, "mean_absolute_difference_in_changes_between_members_as_percent_of_their_mean_size": 21.4}, "PBEsol against r²SCAN": {"on_each_member's_sign": {"agree": 2, "disagree": 0}, "on_each_pair's_order": {"agree": 1, "disagree": 0}, "mean_difference": 0.195, "mean_absolute_difference_as_percent_of_the_mean_size": 0.0, "mean_absolute_difference_in_changes_between_members_as_percent_of_their_mean_size": 10.7}}}]}